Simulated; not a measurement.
{"material": "amorphous Ta₁O₁.₅₂N₀.₆₅ on monolayer WS₂", "family": "amorphous insulators on monolayer channels", "design": {"channel": "WS2", "host": "Ta", "guest": null, "share": 0.1, "nitrogen": 0.3}, "what": "one periodic stack of amorphous Ta₁O₁.₅₂N₀.₆₅ and monolayer WS₂, with two interfaces", "formula": "Ta35W12H8N23O57S24", "method": "A stack is periodic, with one perfect trigonal prismatic sheet of 12 formula units between the two faces of a film of the insulator. The film was melted and quenched alone by the learned potential PET-MAD, with every mass set to 25 u, and four hydrogens on each face, which extra anions balance (two H₂O in an oxide). Restraints kept it within 21 Å, the anions apart, and each hydrogen on an anion near its face. That potential, with D3's dispersion, laid the sheet on the film and set the stack's height. Then r²SCAN+rVV10 relaxed its atoms for up to about eight steps at Γ, and r²SCAN at one other k-point lined up the sheet and the film's middle by the potentials at their atoms. The insulator's edges are medians over 6 cells of the glass alone, which PET-MAD quenched and r²SCAN relaxed. They are from PBE0 with 1/ε∞ of exact exchange, in one snapshot of PET-MAD's zero-point and 300 K vibrations. The sheet is cut from the 2H crystal, as r²SCAN+rVV10 relaxes that. Its edges are the free sheet's in HSE06, each moved as spin–orbit coupling moves r²SCAN's. The code is our DFT code, but for the crystal, the spin–orbit shifts and the glass's ε∞, which are VASP's.", "check_against_measurements": {"summary": "This method failed its check, against 20 barriers for holes by photoemission on MoS₂ and WS₂ of one or more layers. A change of insulator was 1.31 eV off (root mean square), where 0.5 was allowed and predicting no change gives 1.28. The values were 1.0 eV off, and the worst, one each of TiO₂ and ZnO, 2.5 eV. Three changes of channel on silica were 0.95 eV off, against 0.57. Six conduction edges by internal photoemission were from 0.4 eV too low to 1.4 eV too high. These figures are from before hydrogen was tethered to the anions in the melt. The channel's gap, which the barrier for electrons subtracts, is unchecked, as are the density, the permittivity and the bonds.", "properties": {}}, "caveats": ["The barriers rest on the dipoles of the film's faces, which the potential and the assumed amount of hydrogen set, and the standard errors leave that out. The potential feels no long-range field, and nothing keeps a film unpolarised. So a stack's barriers are for the film's middle, between faces whose own can differ by 2 eV. An insulator that is grown on a sheet may meet it quite differently, and its screening of the sheet's gap isn't included.", "A stack has a gap if r²SCAN gives it over 0.3 eV at its one k-point. The others are averaged in, and the mean is unsound if they are the majority.", "By our own rule, a cell is partly crystallised if its cations' strongest Bragg peak is over half a perfect crystal's. Glassy ones have 0.15 to 0.4 of it, and some lie between.", "The hybrid's gaps of these glasses can miss those of real films by about 2 eV either way. Silica's is 9.9 eV against a measured 8.9 (Afanas'ev and Stesmans, 2000).", "The quick quench leaves defects in some films, such as molecules of water, or silicon with under four anions."], "this_stack": {"electron_barrier_ev": 0.311, "hole_barrier_ev": 1.416, "r2scan_gap_at_one_k_point_ev": 2.155}, "mean_of_all_stacks": {"electron_barrier_ev": 0.352, "hole_barrier_ev": 1.37, "percent_with_a_gap": 93.75}, "partly_crystallised": false, "strongest_bragg_peak_of_the_cations": 0.297, "closest_pair_across_without_hydrogen": {"atoms": "S–O", "angstrom": 2.89}, "hydrogens_on_no_anion": 0, "oxygens_with_two_or_more_hydrogens": 1, "quench_ps": 13.8, "structure_from_learned_potential": {"lattice_angstrom": [[10.97, 0.0, 0.0], [-5.485, 9.5, 0.0], [0.0, 0.0, 25.876]], "sites_fractional": [["W", 0.1453, 0.6571, 0.0694], ["S", 0.8142, 0.3257, 0.0081], ["S", 0.8136, 0.3254, 0.1288], ["W", 0.3132, 0.9936, 0.069], ["S", 0.9811, 0.6589, 0.0085], ["S", 0.9793, 0.6585, 0.1293], ["W", 0.147, 0.1592, 0.0681], ["S", 0.8145, 0.826, 0.0078], ["S", 0.8128, 0.8261, 0.1286], ["W", 0.314, 0.4925, 0.0682], ["S", 0.9803, 0.1594, 0.0078], ["S", 0.9792, 0.1583, 0.1282], ["W", 0.4805, 0.8254, 0.0686], ["S", 0.1467, 0.4926, 0.0083], ["S", 0.1472, 0.4909, 0.1292], ["W", 0.481, 0.3262, 0.0678], ["S", 0.1471, 0.9918, 0.0082], ["S", 0.1466, 0.9935, 0.1291], ["W", 0.6471, 0.659, 0.068], ["S", 0.3137, 0.3259, 0.0076], ["S", 0.3149, 0.3263, 0.128], ["W", 0.8135, 0.992, 0.068], ["S", 0.4805, 0.6605, 0.0075], ["S", 0.4807, 0.6593, 0.1287], ["W", 0.6472, 0.1591, 0.0683], ["S", 0.3108, 0.8249, 0.0101], ["S", 0.3133, 0.8261, 0.1286], ["W", 0.8133, 0.4922, 0.0685], ["S", 0.4798, 0.1579, 0.008], ["S", 0.4814, 0.1603, 0.1286], ["W", 0.98, 0.8255, 0.0687], ["S", 0.6478, 0.4927, 0.0075], ["S", 0.6466, 0.4925, 0.1286], ["W", 0.9805, 0.3255, 0.0686], ["S", 0.646, 0.9913, 0.0079], ["S", 0.6476, 0.9929, 0.1286], ["O", 0.8116, 0.0632, 0.6611], ["O", 0.5823, 0.0785, 0.7118], ["O", 0.4779, 0.2868, 0.7032], ["Ta", 0.5999, 0.2418, 0.7374], ["O", 0.9058, 0.9868, 0.4153], ["Ta", 0.4866, 0.585, 0.3486], ["Ta", 0.7543, 0.8045, 0.4449], ["Ta", 0.6632, 0.7953, 0.5565], ["N", 0.0096, 0.3169, 0.6887], ["O", 0.0856, 0.4627, 0.2677], ["O", 0.6795, 0.2257, 0.8044], ["O", 0.4093, 0.8458, 0.9096], ["O", 0.4372, 0.9043, 0.3879], ["O", 0.6485, 0.9463, 0.587], ["O", 0.7462, 0.4195, 0.388], ["O", 0.2764, 0.5658, 0.7585], ["Ta", 0.4245, 0.7629, 0.7521], ["N", 0.5451, 0.8139, 0.6909], ["N", 0.4011, 0.4915, 0.6736], ["O", 0.8087, 0.7757, 0.5925], ["O", 0.822, 0.8155, 0.6958], ["Ta", 0.8634, 0.3487, 0.4077], ["O", 0.2796, 0.5629, 0.3538], ["Ta", 0.3779, 0.8826, 0.5369], ["N", 0.1828, 0.3609, 0.6025], ["O", 0.9826, 0.6439, 0.6951], ["N", 0.4673, 0.7703, 0.518], ["O", 0.714, 0.1555, 0.4094], ["O", 0.4752, 0.2931, 0.2773], ["O", 0.8514, 0.1877, 0.2397], ["Ta", 0.0836, 0.6113, 0.4713], ["Ta", 0.4235, 0.8466, 0.3093], ["N", 0.0782, 0.824, 0.6224], ["O", 0.8477, 0.0643, 0.766], ["O", 0.9295, 0.5812, 0.306], ["Ta", 0.4346, 0.6193, 0.4735], ["Ta", 0.1847, 0.3992, 0.3999], ["Ta", 0.5207, 0.0694, 0.4253], ["O", 0.42, 0.4788, 0.2895], ["Ta", 0.1681, 0.0211, 0.6081], ["O", 0.233, 0.2902, 0.7358], ["O", 0.4018, 0.2492, 0.497], ["O", 0.3317, 0.2268, 0.6025], ["O", 0.8864, 0.3247, 0.6037], ["O", 0.2223, 0.7968, 0.4922], ["O", 0.2275, 0.7583, 0.315], ["N", 0.0189, 0.587, 0.4007], ["O", 0.0896, 0.0181, 0.5387], ["O", 0.5695, 0.6821, 0.8707], ["N", 0.5025, 0.0479, 0.4974], ["O", 0.7796, 0.3709, 0.7111], ["N", 0.5376, 0.8902, 0.8106], ["N", 0.8131, 0.9237, 0.5064], ["O", 0.9602, 0.8254, 0.3449], ["O", 0.3681, 0.0483, 0.8839], ["Ta", 0.011, 0.0689, 0.4871], ["Ta", 0.4002, 0.4338, 0.6019], ["N", 0.8444, 0.7046, 0.4342], ["N", 0.3025, 0.8255, 0.7311], ["O", 0.6236, 0.6537, 0.5001], ["O", 0.8677, 0.531, 0.6092], ["Ta", 0.0496, 0.0174, 0.358], ["Ta", 0.8746, 0.6942, 0.6417], ["N", 0.3997, 0.4527, 0.4136], ["N", 0.1471, 0.2708, 0.4655], ["N", 0.2271, 0.5424, 0.4608], ["Ta", 0.8632, 0.4276, 0.5422], ["N", 0.1477, 0.2551, 0.2346], ["O", 0.3209, 0.0236, 0.5637], ["Ta", 0.2021, 0.7706, 0.6678], ["Ta", 0.2165, 0.4424, 0.7018], ["O", 0.2698, 0.0322, 0.6752], ["Ta", 0.9493, 0.4558, 0.6675], ["Ta", 0.1449, 0.3898, 0.5287], ["N", 0.0512, 0.0829, 0.6464], ["N", 0.4434, 0.1835, 0.3941], ["O", 0.098, 0.5312, 0.5472], ["O", 0.5407, 0.6447, 0.603], ["Ta", 0.5678, 0.8517, 0.8813], ["Ta", 0.4939, 0.2183, 0.5624], ["O", 0.1514, 0.052, 0.4327], ["N", 0.0017, 0.3476, 0.359], ["O", 0.564, 0.7322, 0.4158], ["O", 0.6783, 0.3201, 0.5247], ["Ta", 0.5862, 0.6513, 0.6928], ["O", 0.5524, 0.6474, 0.7618], ["Ta", 0.9797, 0.2074, 0.6229], ["O", 0.5687, 0.1461, 0.6121], ["O", 0.9284, 0.6042, 0.5105], ["Ta", 0.3237, 0.2453, 0.435], ["O", 0.4167, 0.8081, 0.2385], ["Ta", 0.0839, 0.5662, 0.3244], ["O", 0.2119, 0.0409, 0.3163], ["Ta", 0.4068, 0.1458, 0.319], ["O", 0.5389, 0.769, 0.3207], ["O", 0.6662, 0.6009, 0.3465], ["N", 0.3708, 0.8538, 0.6169], ["O", 0.9797, 0.1922, 0.5425], ["O", 0.0789, 0.0187, 0.7464], ["N", 0.1603, 0.5772, 0.664], ["O", 0.6962, 0.5672, 0.6746], ["Ta", 0.2833, 0.1476, 0.7319], ["Ta", 0.7127, 0.072, 0.8083], ["Ta", 0.0017, 0.2555, 0.2775], ["O", 0.494, 0.0431, 0.2977], ["O", 0.4011, 0.1398, 0.7821], ["O", 0.1937, 0.2428, 0.3675], ["Ta", 0.5583, 0.9714, 0.6447], ["O", 0.958, 0.0794, 0.3157], ["Ta", 0.8456, 0.625, 0.3693], ["N", 0.7368, 0.0304, 0.8765], ["N", 0.9357, 0.3772, 0.4773], ["O", 0.3573, 0.4718, 0.5291], ["Ta", 0.9236, 0.0064, 0.7091], ["O", 0.5577, 0.4107, 0.5832], ["H", 0.14, 0.183, 0.2087], ["H", 0.4512, 0.4076, 0.2789], ["H", 0.2497, 0.3274, 0.2417], ["H", 0.3667, 0.8097, 0.208], ["H", 0.3868, 0.923, 0.9015], ["H", 0.3836, 0.079, 0.8476], ["H", 0.5724, 0.6461, 0.8363], ["H", 0.4216, 0.1315, 0.9045]]}, "structure_after_r2scan": {"lattice_angstrom": [[10.97, 0.0, 0.0], [-5.485, 9.5, 0.0], [0.0, 0.0, 25.876]], "sites_fractional": [["W", 0.1363, 0.6999, 0.0667], ["S", 0.8037, 0.3672, 0.0053], ["S", 0.8039, 0.3672, 0.1268], ["W", 0.3039, 0.0351, 0.0667], ["S", 0.9708, 0.7006, 0.0056], ["S", 0.9694, 0.7002, 0.1271], ["W", 0.137, 0.2012, 0.0657], ["S", 0.8043, 0.8674, 0.0051], ["S", 0.8035, 0.8674, 0.1266], ["W", 0.3039, 0.5342, 0.0654], ["S", 0.9703, 0.2008, 0.005], ["S", 0.9697, 0.2002, 0.1261], ["W", 0.4707, 0.8677, 0.0661], ["S", 0.1369, 0.5348, 0.0053], ["S", 0.1377, 0.533, 0.1268], ["W", 0.4712, 0.3682, 0.0657], ["S", 0.1376, 0.034, 0.0056], ["S", 0.1364, 0.0345, 0.1268], ["W", 0.6381, 0.7006, 0.0657], ["S", 0.3041, 0.3675, 0.0048], ["S", 0.3047, 0.3684, 0.1259], ["W", 0.8035, 0.0339, 0.0657], ["S", 0.4725, 0.7023, 0.0051], ["S", 0.4709, 0.6997, 0.1261], ["W", 0.6375, 0.2006, 0.0661], ["S", 0.3021, 0.8679, 0.0068], ["S", 0.3036, 0.8674, 0.127], ["W", 0.8037, 0.5339, 0.066], ["S", 0.4704, 0.2004, 0.0057], ["S", 0.4717, 0.2023, 0.1269], ["W", 0.9705, 0.8672, 0.0661], ["S", 0.638, 0.5343, 0.0049], ["S", 0.6372, 0.5341, 0.1267], ["W", 0.9704, 0.3673, 0.0659], ["S", 0.6364, 0.0335, 0.0053], ["S", 0.6377, 0.0344, 0.1269], ["O", 0.812, 0.0443, 0.6645], ["O", 0.5906, 0.0608, 0.7132], ["O", 0.4803, 0.2601, 0.699], ["Ta", 0.6015, 0.2222, 0.7385], ["O", 0.9062, 0.9718, 0.4128], ["Ta", 0.4882, 0.5878, 0.3538], ["Ta", 0.7539, 0.7836, 0.4399], ["Ta", 0.6713, 0.7805, 0.5555], ["N", 0.0092, 0.3013, 0.6896], ["O", 0.0907, 0.4548, 0.2698], ["O", 0.6768, 0.2011, 0.8053], ["O", 0.3931, 0.8263, 0.907], ["O", 0.434, 0.9015, 0.3861], ["O", 0.6591, 0.9314, 0.5881], ["O", 0.7498, 0.4224, 0.3894], ["O", 0.2803, 0.5442, 0.7546], ["Ta", 0.4199, 0.7403, 0.7513], ["N", 0.5485, 0.7931, 0.6921], ["N", 0.4144, 0.4794, 0.6738], ["O", 0.8174, 0.7689, 0.5925], ["O", 0.8279, 0.7989, 0.6969], ["Ta", 0.8607, 0.3416, 0.4066], ["O", 0.2809, 0.5518, 0.3573], ["Ta", 0.3799, 0.8674, 0.5383], ["N", 0.1882, 0.3499, 0.6083], ["O", 0.9866, 0.6346, 0.6951], ["N", 0.4691, 0.754, 0.5227], ["O", 0.7103, 0.1504, 0.4082], ["O", 0.4866, 0.2995, 0.2793], ["O", 0.8411, 0.1789, 0.2471], ["Ta", 0.0815, 0.5959, 0.4739], ["Ta", 0.4342, 0.853, 0.3063], ["N", 0.0814, 0.8043, 0.6186], ["O", 0.8494, 0.0382, 0.7691], ["O", 0.9389, 0.5771, 0.3092], ["Ta", 0.4324, 0.6074, 0.4762], ["Ta", 0.1785, 0.3836, 0.402], ["Ta", 0.5181, 0.0607, 0.4258], ["O", 0.4466, 0.4897, 0.2934], ["Ta", 0.1639, 0.0028, 0.6063], ["O", 0.2333, 0.268, 0.7279], ["O", 0.4058, 0.2343, 0.4982], ["O", 0.3293, 0.207, 0.6012], ["O", 0.8837, 0.305, 0.6055], ["O", 0.2225, 0.7795, 0.4945], ["O", 0.2381, 0.752, 0.3119], ["N", 0.0273, 0.5784, 0.402], ["O", 0.0859, 0.9967, 0.5371], ["O", 0.5548, 0.6574, 0.877], ["N", 0.5031, 0.0326, 0.4985], ["O", 0.7834, 0.3574, 0.7136], ["N", 0.533, 0.8632, 0.8104], ["N", 0.8089, 0.9099, 0.5007], ["O", 0.9723, 0.8194, 0.3439], ["O", 0.3689, 0.044, 0.8833], ["Ta", 0.0098, 0.0501, 0.4851], ["Ta", 0.4089, 0.4187, 0.6034], ["N", 0.8781, 0.7161, 0.4383], ["N", 0.303, 0.8093, 0.7317], ["O", 0.6301, 0.6433, 0.4964], ["O", 0.8707, 0.5141, 0.6103], ["Ta", 0.0585, 0.0117, 0.3578], ["Ta", 0.88, 0.6812, 0.6417], ["N", 0.4031, 0.444, 0.4157], ["N", 0.1451, 0.2565, 0.4667], ["N", 0.2266, 0.5268, 0.4635], ["Ta", 0.8615, 0.4056, 0.544], ["N", 0.1385, 0.2394, 0.2338], ["O", 0.3218, 0.0051, 0.5648], ["Ta", 0.2075, 0.7609, 0.6672], ["Ta", 0.2198, 0.4276, 0.6942], ["O", 0.2643, 0.0057, 0.6737], ["Ta", 0.9481, 0.4417, 0.6691], ["Ta", 0.152, 0.373, 0.5327], ["N", 0.0503, 0.0637, 0.6475], ["N", 0.4448, 0.1789, 0.395], ["O", 0.094, 0.506, 0.5483], ["O", 0.547, 0.6254, 0.5984], ["Ta", 0.5542, 0.8293, 0.8824], ["Ta", 0.4946, 0.1972, 0.5641], ["O", 0.1529, 0.0425, 0.4319], ["N", 0.0041, 0.3386, 0.36], ["O", 0.55, 0.7291, 0.4194], ["O", 0.6774, 0.3012, 0.5253], ["Ta", 0.5965, 0.6355, 0.6972], ["O", 0.5634, 0.6244, 0.7653], ["Ta", 0.9734, 0.1856, 0.6262], ["O", 0.5704, 0.1234, 0.6127], ["O", 0.9285, 0.5859, 0.5138], ["Ta", 0.33, 0.2411, 0.437], ["O", 0.4373, 0.8272, 0.2352], ["Ta", 0.0943, 0.5626, 0.3257], ["O", 0.2195, 0.0397, 0.3146], ["Ta", 0.414, 0.1481, 0.3192], ["O", 0.5388, 0.7684, 0.322], ["O", 0.6827, 0.6303, 0.3641], ["N", 0.3767, 0.8373, 0.6181], ["O", 0.9877, 0.1775, 0.5453], ["O", 0.0854, 0.9958, 0.7481], ["N", 0.1607, 0.5644, 0.6637], ["O", 0.7023, 0.5507, 0.6735], ["Ta", 0.2874, 0.1305, 0.7291], ["Ta", 0.7084, 0.0467, 0.8089], ["Ta", 0.9996, 0.2473, 0.2794], ["O", 0.5072, 0.0518, 0.2984], ["O", 0.4071, 0.1313, 0.7812], ["O", 0.1998, 0.2373, 0.3687], ["Ta", 0.5668, 0.9521, 0.6461], ["O", 0.9637, 0.0722, 0.3168], ["Ta", 0.8632, 0.6283, 0.3739], ["N", 0.7231, 0.0061, 0.8776], ["N", 0.9299, 0.3634, 0.4756], ["O", 0.3601, 0.4537, 0.5308], ["Ta", 0.9319, 0.9881, 0.713], ["O", 0.5624, 0.3887, 0.5871], ["H", 0.1227, 0.1613, 0.2092], ["H", 0.4657, 0.4088, 0.282], ["H", 0.2429, 0.3104, 0.237], ["H", 0.4137, 0.8547, 0.2028], ["H", 0.3736, 0.905, 0.899], ["H", 0.3821, 0.0752, 0.8471], ["H", 0.5727, 0.625, 0.8443], ["H", 0.4371, 0.1245, 0.9026]]}, "definitions": "The barrier for holes is the channel's valence edge less the insulator's, and that for electrons is the insulator's conduction edge less the channel's. By our own rule, the glass's valence edge passes over one filled level for every 20 anions, which in oxides usually puts it 0.2 to 0.7 eV under the highest, and with nitrogen can put it further. Its conduction edge passes over up to as many empty levels that are spread over fewer than ten atoms.", "run_times": ["r²SCAN and HSE06 on the channel in our DFT code, 2 runs (3 to 12 atoms): 22 to 28 s each on 16 vCPUs (AMD EPYC, Intel Xeon).", "melt, quench and vibrations of the glass with PET-MAD, 6 runs (98 atoms): 1,614 to 2,679 s each on 4 vCPUs (AMD EPYC).", "r²SCAN relaxation of the glass in our DFT code, 6 runs (98 atoms): 198 to 735 s each on 16 vCPUs (AMD EPYC, Intel Xeon).", "levels of the glass in our DFT code, once with HSE06 and twice with dielectric-dependent PBE0, 6 runs (98 atoms): 195 to 745 s each on 16 vCPUs (AMD EPYC, Intel Xeon).", "melt and quench of the film with PET-MAD, 16 runs (123 atoms): 758 to 1,588 s each on 4 vCPUs (AMD EPYC, Intel Xeon).", "relaxation of the sheet on the film with PET-MAD and D3, 16 runs (159 atoms): 394 to 850 s each on 4 vCPUs (AMD EPYC).", "r²SCAN+rVV10 relaxation of the stack in our DFT code, 16 runs (159 atoms): 65 to 142 s each on 16 vCPUs (AMD EPYC, Intel Xeon)."]}